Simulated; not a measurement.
{"formula": "BaPdAuAl2", "space_group": "P4/nmm", "property": "Bader charges", "method": {"name": "r²SCAN, with Bader's analysis of the density", "program": "our DFT code", "known_error": "In our tests on over 100 crystals, our DFT code's and VASP's mean charges of an element differed by 0.01 e in the median, and by about 0.3 e at most, in perchlorates, where our DFT code's match a calculation with all the electrons."}, "notes": ["A Bader charge is not an oxidation state: in a salt it's usually smaller, and in an alloy it also counts how the atoms share the space.", "Our own script averages the atoms' charges, and gives any maximum of the density on a bond between two like atoms of a non-metal or metalloid to those atoms.", "Electrons between the atoms, as in an electride, count as an atom's unless the density has a maximum there.", "The values leave out spin–orbit coupling."], "structure": {"origin_choice": 2, "cell": {"a": 4.579, "c": 10.524}, "sites": [["Ba", "2c", 0.25, 0.25, 0.2432], ["Pd", "2a", 0.75, 0.25, 0], ["Au", "2c", 0.25, 0.25, 0.6285], ["Al", "2b", 0.75, 0.25, 0.5], ["Al", "2c", 0.25, 0.25, 0.8945]], "relaxed_in": "r²SCAN", "starting_structure": "a calculated one from the Open Quantum Materials Database"}, "values": {"mean_charges_e": {"Ba": 1.26, "Pd": -1.61, "Au": -2.4, "Al": 1.38}, "mean_basin_volumes_Å3": {"Ba": 25.1, "Pd": 26.9, "Au": 35.8, "Al": 11.3}}, "ground_state": {"method": "r²SCAN", "program": "our DFT code", "energy_above_hull_meV_per_atom": 102, "magnetic_order": "none"}, "run_times": {"this_property": ["Our DFT code, r²SCAN single point with Bader charges (10 atoms, 384 k-points): 30 s on 4 vCPUs (Intel Xeon)."]}}